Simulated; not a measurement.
{"formula": "Ba8Mg2Au", "space_group": "C2/m", "property": "a calculation that gave no result", "of": {"calculation": "the spins' linear response", "settings": {"transition": "Curie", "functional": "r2SCAN"}}, "method": {"name": "the spins' linear response, for the crystal as relaxed in r²SCAN", "program": "dft"}, "notes": ["The remaining notes are on the crystal's structure and ground state.", "r²SCAN can give a metal moments that are too large, or that the real one lacks, and can choose the wrong order."], "structure": {"cell": {"a": 21.944, "b": 6.192, "c": 8.197, "beta": 107.08}, "sites": [["Ba", "4i", 0.0911, 0, 0.4115], ["Ba", "4i", 0.1454, 0, 0.9501], ["Ba", "4i", 0.2889, 0, 0.709], ["Ba", "4i", 0.4782, 0, 0.2052], ["Mg", "4i", 0.3166, 0, 0.2781], ["Au", "2a", 0, 0, 0]], "relaxed_in": "r²SCAN", "starting_structure": "a calculated one from the Alexandria database"}, "ground_state": {"method": "r²SCAN", "program": "dft", "energy_above_hull_meV_per_atom": 37, "magnetic_order": "ferromagnetic", "kind_of_order_is_decided_in_this_method": false}, "notes_on_the_results": {"notes": ["The calculation in r²SCAN gave no ordering temperature. The order doesn't hold on the finer mesh, since some of its spins turn over, so there are no values."]}, "run_times": {"this_calculation": ["r²SCAN single point (11 atoms, 36 k-points, spin-polarised, light settings): 36 s on 4 vCPUs (AMD EPYC).", "r²SCAN single point with exchange couplings (11 atoms, 225 k-points, spin-polarised): 59 min on 16 vCPUs (AMD EPYC).", "Together these used 16 vCPU-hours."]}}